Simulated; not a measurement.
{"formula": "BaMgMnS3", "space_group": "Cmcm", "property": "electric field gradients and quadrupole couplings", "method": {"name": "r²SCAN", "program": "dft", "known_error": "In our tests on 74 crystals, none a known magnet or with a U, 83 quadrupole couplings lay typically 10% from the measured ones, but small ones can be far off, and in four salts with nearly degenerate d orbitals Fe's Mössbauer splittings were mostly 1.6 to 3 times too large."}, "notes": ["The gradients are for atoms at rest. Vzz is the tensor's principal value of largest size. A coupling is the size of eQVzz/h, for the isotope's tabulated quadrupole moment Q (Stone, IAEA, INDC(NDS)-0833, 2021). A site's number counts its element's sites in the structure's order.", "The gradients are those of the magnetic state, whose order, uneven filling of the orbitals or slight distortion can give a site a gradient or an asymmetry that the structure's symmetry forbids. Where it makes a site's atoms differ, the largest is given. An NQR line leaves out the hyperfine field of that order, which would split it.", "The remaining notes are on the crystal's structure and ground state.", "r²SCAN can choose the wrong magnetic order, or give one to a crystal that really has none."], "caution": "The crystal's structure or ground state is in some doubt; see the notes after the results.", "structure": {"cell": {"a": 4.037, "b": 13.673, "c": 9.859}, "sites": [["Ba", "4c", 0, 0.2517, 0.25], ["Mg", "4a", 0, 0, 0], ["Mn", "4c", 0, 0.5276, 0.25], ["S", "4c", 0, 0.9345, 0.25], ["S", "8f", 0, 0.3733, 0.5555]], "relaxed_in": "r²SCAN", "starting_structure": "a calculated one from the Open Quantum Materials Database"}, "values": {"sites": {"Ba": {"Vzz_1e21_V_per_m2": 2.38, "asymmetry": 0.15, "isotope": "137Ba", "quadrupole_coupling_size_MHz": 13.6, "highest_NQR_line_MHz": 6.81}, "Mg": {"Vzz_1e21_V_per_m2": 0.31, "asymmetry": 0.17, "isotope": "25Mg", "quadrupole_coupling_size_MHz": 1.48, "highest_NQR_line_MHz": 0.443}, "Mn": {"Vzz_1e21_V_per_m2": -2.2, "asymmetry": 0.15, "Vzz_axis": "along c", "isotope": "55Mn", "quadrupole_coupling_size_MHz": 17.6, "highest_NQR_line_MHz": 5.24}, "S1": {"Vzz_1e21_V_per_m2": 1.61, "asymmetry": 0.08, "isotope": "33S", "quadrupole_coupling_size_MHz": 2.7, "highest_NQR_line_MHz": 1.35}, "S2": {"Vzz_1e21_V_per_m2": -1.42, "asymmetry": 0.05, "isotope": "33S", "quadrupole_coupling_size_MHz": 2.38, "highest_NQR_line_MHz": 1.19}}}, "ground_state": {"method": "r²SCAN", "program": "dft", "energy_above_hull_meV_per_atom": 51, "magnetic_order": "antiferromagnetic"}, "notes_on_the_results": {"notes": ["By Löwdin's projections, Mn's d orbitals hold 5.45 electrons, and dxy + dx²−y² − (dxz + dyz)/2 − dz² is −0.03, with z along the axis of Vzz. These counts move charge from anions to cations, so they compare only between sites with like neighbours, and to about 0.03 electron. A positive imbalance makes Vzz more positive, but uneven p orbitals, which aren't counted, often outweigh it.", "The remaining notes are on the crystal's structure and ground state.", "Without a U, the gap in r²SCAN of a compound with moments on an open d shell can be several times too narrow."]}, "run_times": {"this_property": ["r²SCAN single point with electric field gradients (24 atoms, 72 k-points, spin-polarised): 24 s on 16 vCPUs (AMD EPYC).", "r²SCAN single point (24 atoms, 72 k-points, spin-polarised): 39 s on 16 vCPUs (AMD EPYC).", "Together these used 17 vCPU-minutes."]}}